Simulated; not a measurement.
{"formula": "LaYAg2Bi4", "space_group": "P4mm", "property": "relaxed structure and formation energy", "method": {"name": "r²SCAN+rVV10", "program": "our DFT code"}, "notes": ["A learned potential took the relaxation's first steps, and DFT finished it. No distortion of lower symmetry was looked for, except any that an order of spins or orbitals brings, so the crystal may be unstable against one.", "The values with spin–orbit coupling rest on a further run, with no atom moved. All the others leave it out. In our tests on six compounds, our DFT code and VASP differed by 0.01 eV per atom on average in the coupling's effect on the formation energy.", "The hull is built from a list of measured and predicted phases of these elements, in the same method. Most of those were relaxed by a learned potential and then loosely by DFT, which in a few left the potential's cell as it was.", "In our tests the cohesive energies of 22 transition metals missed by 0.4 eV per atom on average, and a compound carries its elements' errors in proportion.", "Without spin–orbit coupling, which lowers free atoms of Tl, Pb, Bi and Po, the cohesive energy is too high.", "A label such as Bi1 counts that element's sites, in the structure's order.", "Our list of phases has no other structure of this formula, so none was compared."], "structure": {"cell": {"a": 4.516, "c": 10.585}, "sites": [["La", "1a", 0, 0, 0], ["Y", "1b", 0.5, 0.5, 0.4919], ["Ag", "2c", 0.5, 0, 0.7377], ["Bi", "1a", 0, 0, 0.5589], ["Bi", "1b", 0.5, 0.5, 0.9188], ["Bi", "2c", 0.5, 0, 0.2522]], "relaxed_in": "r²SCAN+rVV10", "before_relaxation": {"source": "a calculated one from the Open Quantum Materials Database", "space_group": "P4mm", "cell": {"a": 4.586, "c": 10.435}, "sites": [["La", "1a", 0, 0, 0], ["Y", "1b", 0.5, 0.5, 0.4976], ["Ag", "2c", 0.5, 0, 0.7415], ["Bi", "1a", 0, 0, 0.5579], ["Bi", "1b", 0.5, 0.5, 0.9288], ["Bi", "2c", 0.5, 0, 0.2548]]}}, "values": {"formation_energy_eV_per_atom": -0.612, "energy_above_hull_meV_per_atom": 23, "cohesive_energy_eV_per_atom": 3.75, "band_gap_eV": 0.0, "states_at_fermi_level_per_eV_per_atom": null, "unenhanced_sommerfeld_coefficient_mJ_per_K2_per_mol_of_atoms": null, "density_g_per_cm3": 9.84, "volume_Å3_per_atom": 26.98, "magnetic_order": "none", "formation_energy_with_spin_orbit_eV_per_atom": -0.598, "band_gap_with_spin_orbit_eV": 0.0, "states_at_fermi_level_with_spin_orbit_per_eV_per_atom": null, "dimensions_of_bonding": 3, "is_polar": true, "nearest_neighbours_Å": {"Ag–Bi": 2.95, "Bi–Bi": 3.19, "Y–Bi": 3.27, "La–Bi": 3.31}, "neighbours": {"La": "8 Bi (4 at 3.31 and 4 at 3.50 Å) and 4 Ag at 3.58 Å [distorted cuboctahedron]", "Y": "8 Bi (4 at 3.27 and 4 at 3.40 Å) and 4 Ag at 3.45 Å [distorted cuboctahedron]", "Ag": "4 Bi (2 at 2.95 and 2 at 2.96 Å), 4 Ag at 3.19 Å, 2 Y at 3.45 Å and 2 La at 3.58 Å", "Bi1": "4 Ag at 2.95 Å and 4 Y at 3.27 Å", "Bi2": "4 Ag at 2.96 Å and 4 La at 3.31 Å", "Bi3": "4 Bi at 3.19 Å, 2 Y at 3.40 Å and 2 La at 3.50 Å"}, "lowest_mixture_of_other_formulas": [{"formula": "LaAgBi2", "space_group": "P4/nmm", "share_of_atoms": 0.5, "formation_energy_eV_per_atom": -0.699, "structure_is_by_analogy": true}, {"formula": "YBi", "space_group": "Fm-3m", "share_of_atoms": 0.25, "formation_energy_eV_per_atom": -1.141, "structure_is_from": "the Materials Project"}, {"formula": "Ag", "share_of_atoms": 0.125}, {"formula": "Bi", "share_of_atoms": 0.125}], "energy_above_that_mixture_meV_per_atom": 23}, "notes_on_the_results": {"notes": ["The formation energy is relative to double hcp La, hcp Y (ferromagnetic in r²SCAN+rVV10, unlike the real metal; the moments lower that metal by about 40 meV per Y atom), fcc Ag and rhombohedral Bi.", "No lower state came from starting with parallel spins.", "No value is given for the states at the Fermi level or the Sommerfeld coefficient, since the k-mesh may be too coarse for them."], "on_the_method": {"known_error": "On compounds with a large volume per atom in our tests, it missed measured formation enthalpies by 0.06 eV per atom and volumes by 1.7% on average. Its competing phases and elements may have used any of our builds. Put on one zero, their energies agreed within 0.13 meV per atom in nine of ten, but about one magnetic run in fifty ended in another state."}}, "run_times": {"relaxation_and_ground_state": ["The learned potential PET-MAD, first guess at the structure, which DFT may not use (8 atoms): 9 s on 4 vCPUs (Intel Xeon).", "Our DFT code, r²SCAN+rVV10 single point, 5 runs (8 atoms): from 11 s (144 k-points, light settings) to 25 s (384 k-points) on 4 vCPUs (AMD EPYC), summing to 90 s.", "Our DFT code, r²SCAN+rVV10 relaxation, 2 runs (8 atoms): 13 s (192 k-points, 6 steps) and 15 s (384 k-points, 5 steps) on 16 vCPUs (AMD EPYC).", "Our DFT code, r²SCAN+rVV10 single point with band energies (8 atoms, 196 k-points, bands at 121 k-points): 17 s on 16 vCPUs (AMD EPYC).", "Our DFT code, r²SCAN+rVV10 single point with density of states (8 atoms, 147 k-points, 1,176-point k-mesh for the density of states): 11 s on 16 vCPUs (AMD EPYC).", "Our DFT code, r²SCAN+rVV10+SOC single point with density of states (8 atoms, 147 k-points, 1,176-point k-mesh for the density of states): 35 s on 16 vCPUs (AMD EPYC).", "Together these used 31 vCPU-minutes."]}}